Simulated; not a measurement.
{"formula": "Cs2Np2O7", "space_group": "C2/m", "property": "orbital make-up of the electronic states", "method": {"name": "r²SCAN+U (U = 1 eV on Np), with Löwdin's projections of the states", "program": "dft", "known_error": "We haven't tested it with a U on an f shell, and without a U another choice of orbitals often changes a share by 10 to 60% of itself, and typically moves a centre by 0.1 eV, or by 0.3 for an early metal's d and 0.7 for a metal's p."}, "notes": ["The DFT code projects the states on free atoms' orbitals, made orthogonal by Löwdin's method, and our own script averages over energy, so counts and shares are approximate.", "A shell's centre is the mean energy of the middle 80% of its filled states, over all its element's atoms, and its marks are the means around their 10% and 90% points. Its count includes its share of the bonds, so a formally empty shell has one too.", "What a shell has below the lowest energy that is counted, as in the 2s bands of N, O and F, is left out, so its count can be short.", "Energies are from the valence-band top, and states are counted down to −12 eV, or −17 for Cs 5p. A shell may have gaps between its marks, so its centre is a mean and needn't be a level. Weight in a distant band can pull a mark far out, and the centre too.", "The U lowers the filled states of the shell that it acts on and raises the empty ones, so these figures depend on its size.", "In reality the 5f states of Np are much changed by spin–orbit coupling and by correlation, which are left out, so their figures are only a rough guide.", "The shares of the highest filled and the lowest empty state are means over any states that are degenerate with them. Those within 0.3 eV can differ, since a flatter band nearby can outweigh that state.", "The rest of the states lies in shells that aren't named, such as most elements' outer s, or in no orbital, as between the atoms. Most metals' empty p shells aren't projected on, so their neighbours' counts and shares take in part of that weight.", "The empty d shell of Cs isn't projected on, so the other atoms' shares take in part of that weight.", "The d shell of Np is wide enough to take in part of the neighbours' states, so its weight in the filled states can be too high.", "These states are calculated without spin–orbit coupling, which would split Cs 5p.", "The remaining notes are on the crystal's structure and ground state.", "The ground state's moments on neptunium are the spins alone, without the orbital moments that spin–orbit coupling brings. The real moments on neptunium, and their order, may be quite different, or they may vanish.", "With spin–orbit coupling a gap in r²SCAN+U is usually too narrow, so it needn't be nearer the real one than the gap without.", "r²SCAN+U can choose the wrong magnetic order, or give one to a crystal that really has none."], "caution": "The crystal's structure or ground state is in some doubt; see the notes after the results.", "values": {"filled_shells": {"Cs 5p": {"electrons_per_atom": 5.9, "centre_eV": -6.9, "lower_mark_eV": -7.4, "upper_mark_eV": -5.9}, "Np 6d": {"electrons_per_atom": 1.7, "centre_eV": -3.27, "lower_mark_eV": -4.5, "upper_mark_eV": -2.2}, "Np 5f": {"electrons_per_atom": 3.6, "centre_eV": -1.54, "lower_mark_eV": -2.9, "upper_mark_eV": -0.1}, "O 2p": {"electrons_per_atom": 4.5, "centre_eV": -2.35, "lower_mark_eV": -3.7, "upper_mark_eV": -0.6}}, "shares_within_0.3_eV_of_the_valence_band_top_percent": {"Np 5f": 52, "O 2p": 44, "the rest": 4}, "shares_within_0.3_eV_of_the_conduction_band_bottom_percent": {"Np 5f": 91, "O 2p": 5, "Np 6d": 2, "the rest": 2}, "shares_of_the_highest_filled_state_percent": {"O 2p": 72, "Np 5f": 18, "the rest": 10}, "shares_of_the_lowest_empty_state_percent": {"Np 5f": 95, "O 2p": 2, "Np 6d": 2}}, "structure": {"cell": {"a": 14.333, "b": 4.38, "c": 7.437, "beta": 113.66}, "sites": [["Cs", "4i", 0.4011, 0, 0.599], ["Np", "4i", 0.149, 0, 0.9914], ["O", "2a", 0, 0, 0], ["O", "4i", 0.0927, 0, 0.7237], ["O", "4i", 0.2036, 0, 0.2588], ["O", "4i", 0.3112, 0, 0.0032]], "relaxed_in": "r²SCAN+U (U = 1 eV on Np)", "starting_structure": "a guess, made by putting other elements into another crystal's structure, and relaxing or resizing it with learned potentials"}, "ground_state": {"method": "r²SCAN+U", "program": "dft", "energy_above_hull_meV_per_atom": 0, "magnetic_order": "antiferromagnetic"}, "notes_on_the_results": {"notes": ["The highest energy at which Cs 5p holds most of the states is −6.45 eV, and the next band begins 2.15 eV above that.", "The remaining notes are on the crystal's structure and ground state.", "The electrons with a U may settle in several states, and this is the lowest that a search found in this cell."]}, "run_times": {"this_property": ["r²SCAN+U single point with density of states (11 atoms, 144 k-points, 1,352-point k-mesh for the density of states, spin-polarised): 88 s on 16 vCPUs (AMD EPYC)."]}}